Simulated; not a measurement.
{"formula": "VNi3", "space_group": "I4/mmm", "property": "electric field gradients and quadrupole couplings", "method": {"name": "r²SCAN", "program": "our DFT code", "known_error": "In our tests on 74 crystals, 83 quadrupole couplings of various elements lay typically 10% from the measured ones, and within 25% four times in five, though small ones can be far off."}, "notes": ["The gradients are for atoms at rest. Vzz is the tensor's principal value of largest size. A coupling is the size of eQVzz/h, for the isotope's tabulated quadrupole moment Q (Stone, IAEA, INDC(NDS)-0833, 2021). A site's number counts its element's sites in the structure's order."], "caution": "Some of these results are doubtful; see the notes after them.", "structure": {"cell": {"a": 3.49, "c": 7.131}, "sites": [["V", "2a", 0, 0, 0], ["Ni", "2b", 0, 0, 0.5], ["Ni", "4d", 0, 0.5, 0.25]], "relaxed_in": "r²SCAN", "starting_structure": "a measured one from the Crystallography Open Database"}, "values": {"sites": {"V": {"Vzz_1e21_V_per_m2": 0.0}, "Ni1": {"Vzz_1e21_V_per_m2": -5.32, "asymmetry": 0.0, "isotope": "61Ni", "quadrupole_coupling_size_MHz": 20.8, "highest_NQR_line_MHz": 10.4}, "Ni2": {"Vzz_1e21_V_per_m2": 0.09, "asymmetry": 0.0, "isotope": "61Ni", "quadrupole_coupling_size_MHz": 0.367, "highest_NQR_line_MHz": 0.183}}}, "ground_state": {"method": "r²SCAN", "program": "our DFT code", "energy_above_hull_meV_per_atom": 0, "magnetic_order": "none"}, "notes_on_the_results": {"notes": ["At V, Vzz is under 0.005 in size, and is counted as zero.", "The gradient at Ni1 and Ni2 is less sure than the known error says. In our repeats of gradients over 0.3 × 10²¹ V/m² that passed our other checks, our DFT code's and VASP's sizes differed by over a quarter at 17 of 48 sites of Ni and 12 of 44 of Ir, against 4% of all others.", "At Ni1 and Ni2, a coarser mesh of k-points may change the gradient by up to a quarter, or by 0.04 × 10²¹ V/m² where it is small."]}, "run_times": {"this_property": ["Our DFT code, r²SCAN single point with electric field gradients (4 atoms, 25,725 k-points): 13 s on 16 vCPUs (AMD EPYC).", "Our DFT code, r²SCAN single point with electric field gradients (4 atoms, 9,216 k-points): 88 s on 4 vCPUs (Intel Xeon).", "Together these used 9.3 vCPU-minutes."]}}